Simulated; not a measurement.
{"material": "amorphous Al₀.₇Zn₀.₃O₁.₃₅ on 4H-SiC", "family": "amorphous insulators on GaN and silicon carbide", "design": {"channel": "4H-SiC", "host": "Al", "guest": "Zn", "share": 0.3, "nitrogen": 0}, "what": "one cell of amorphous Al₀.₇Zn₀.₃O₁.₃₅", "formula": "Al38Zn16O73", "method": "Quenched from the melt with the learned potential PET-MAD, which also gave the vibrations, and relaxed with its cell in r²SCAN (our DFT code). The gap with vibrations is from one snapshot, so its difference from the gap at rest is noisy. A gap is at Γ. It passes over one filled level for every 20 anions, and up to as many empty ones that are spread over fewer than ten atoms. Our DFT code is version 0.2.0, and VASP is version 6.6.1, in our patched build r10. PET-MAD gives forces in two ways, as the gradient of its energy and by a quicker direct prediction, which needn't agree with it. This cell was quenched with the gradient, and the glasses in the method's own check against measurements with the direct forces. The optical permittivity is from r²SCAN in VASP.", "check_against_measurements": {"summary": "Barriers for holes were compared with 18 photoemission values from three groups, mostly of simple oxides on GaN. A change of insulator within one group's values was 0.63 eV off, against 1.03 eV for predicting no change, but among the metal oxides alone it was hardly better than predicting no change. Barriers for electrons failed the same check (1.6 eV off, no better than no change), and oxynitrides, the interface's own dipole and the other properties are unchecked.", "properties": {"barrier for holes": {"bar": "missed, with an error in a change of 0.63 eV, where 0.5 was allowed and predicting no change gives 1.03", "least_change_taken_as_resolved": "0.65 eV"}}, "failed": {"barrier for electrons": "an error in a change of 1.63 eV, against a bar of 0.50 and 1.60 for predicting no change"}}, "known_limit": "Against 12 measured cases on GaN and SiC, ten of this method's conduction edges were within about 0.8 eV, as often high as low. MgO's was about 3 eV too low, and that of an oxide of Al and Ti 1.5 eV too high. So a change in the barrier for electrons between insulators was no better than predicting none.", "caveats": ["By our own rule, a cell is partly crystallised if its cations' strongest Bragg peak is over half a perfect crystal's. Glassy ones have 0.15 to 0.4 of it, and some lie between.", "The hybrid's gaps of these glasses can miss those of real films by about 2 eV either way. Silica's is 9.9 eV against a measured 8.9 (Afanas'ev and Stesmans, 2000), and MgO's barriers on GaN are 2.3 eV for holes and 0.1 for electrons, against a measured 1.2 and 2.8 (Supardan and colleagues, 2019)."], "quench_ps": 14.4, "partly_crystallised": false, "density_g_cm3": 3.464, "optical_permittivity_zz": 2.83, "gap_ev": {"r2scan": 3.156, "hse06": 4.345, "dielectric_dependent_pbe0": 6.127, "dielectric_dependent_pbe0_with_vibrations": 5.79}, "cations": {"Al": {"anions_around": 4.316, "median_bond_angstrom": 1.788}, "Zn": {"anions_around": 3.938, "median_bond_angstrom": 1.987}}, "largest_force_left_ev_angstrom": 0.039, "structure_from_learned_potential": {"lattice_angstrom": [[11.571, 0.0, 0.0], [0.0, 11.571, 0.0], [0.0, 0.0, 11.571]], "sites_fractional": [["O", 0.9589, 0.7805, 0.9111], ["Zn", 0.1803, 0.9243, 0.0794], ["O", 0.7797, 0.1279, 0.2816], ["Al", 0.8781, 0.0613, 0.8056], ["O", 0.0174, 0.4141, 0.9029], ["O", 0.3284, 0.0146, 0.5167], ["O", 0.5221, 0.657, 0.9465], ["O", 0.3296, 0.2572, 0.5587], ["Al", 0.9757, 0.1706, 0.6006], ["Al", 0.6681, 0.3422, 0.4962], ["O", 0.1777, 0.4441, 0.7371], ["O", 0.7729, 0.7963, 0.0277], ["O", 0.8947, 0.0096, 0.0986], ["O", 0.6421, 0.6592, 0.1252], ["Zn", 0.4932, 0.0237, 0.0229], ["O", 0.4513, 0.6295, 0.4042], ["Al", 0.2695, 0.1293, 0.977], ["O", 0.777, 0.171, 0.8125], ["Al", 0.1666, 0.7801, 0.5828], ["Al", 0.7981, 0.7955, 0.8625], ["Al", 0.5343, 0.4519, 0.6671], ["Al", 0.2403, 0.1422, 0.5398], ["Zn", 0.374, 0.0723, 0.2184], ["Al", 0.9927, 0.1264, 0.0515], ["Al", 0.6353, 0.4125, 0.1416], ["Al", 0.0344, 0.1259, 0.3397], ["O", 0.8924, 0.627, 0.1559], ["Al", 0.9628, 0.696, 0.7026], ["Zn", 0.8704, 0.3879, 0.9678], ["Al", 0.3436, 0.564, 0.4912], ["O", 0.5403, 0.8714, 0.0865], ["O", 0.1978, 0.2452, 0.8747], ["O", 0.3414, 0.6485, 0.1422], ["O", 0.9582, 0.7381, 0.3389], ["Al", 0.3001, 0.8786, 0.8218], ["O", 0.6272, 0.8133, 0.8459], ["O", 0.0556, 0.4508, 0.4144], ["O", 0.5948, 0.245, 0.4062], ["O", 0.5549, 0.0564, 0.2202], ["Al", 0.5215, 0.6903, 0.8023], ["Zn", 0.3163, 0.3628, 0.6836], ["O", 0.1044, 0.6818, 0.7706], ["O", 0.391, 0.5212, 0.6291], ["O", 0.9184, 0.2908, 0.6715], ["Al", 0.5927, 0.9601, 0.7943], ["Al", 0.9321, 0.3611, 0.4122], ["Al", 0.0992, 0.7258, 0.923], ["Al", 0.7774, 0.6287, 0.0537], ["O", 0.6538, 0.3312, 0.6482], ["Zn", 0.4864, 0.5908, 0.0926], ["O", 0.601, 0.0582, 0.9135], ["O", 0.1332, 0.6154, 0.2764], ["O", 0.9094, 0.0402, 0.6542], ["O", 0.0047, 0.1051, 0.8765], ["O", 0.7766, 0.6385, 0.8954], ["O", 0.4574, 0.3744, 0.7769], ["O", 0.4944, 0.4232, 0.0892], ["O", 0.1244, 0.1442, 0.6455], ["Zn", 0.0565, 0.6227, 0.4354], ["Al", 0.1653, 0.3944, 0.8854], ["O", 0.8644, 0.2259, 0.0371], ["Al", 0.2331, 0.5535, 0.0873], ["Al", 0.9843, 0.8575, 0.4335], ["Zn", 0.7883, 0.7644, 0.3624], ["O", 0.7704, 0.4079, 0.8313], ["O", 0.2469, 0.8704, 0.6725], ["O", 0.0174, 0.7396, 0.5655], ["O", 0.1096, 0.6339, 0.0472], ["Al", 0.8502, 0.9974, 0.2466], ["O", 0.3773, 0.2303, 0.0166], ["O", 0.6801, 0.9747, 0.6758], ["O", 0.5011, 0.8393, 0.3133], ["O", 0.3738, 0.7259, 0.783], ["O", 0.8041, 0.3977, 0.4755], ["O", 0.9911, 0.1794, 0.2065], ["Al", 0.5874, 0.5541, 0.3938], ["O", 0.8417, 0.8777, 0.4862], ["O", 0.6771, 0.2683, 0.1627], ["O", 0.2823, 0.9272, 0.2628], ["Al", 0.7739, 0.2956, 0.7328], ["Al", 0.1368, 0.1263, 0.8015], ["O", 0.3009, 0.4487, 0.4034], ["O", 0.844, 0.7946, 0.7132], ["Al", 0.9098, 0.8752, 0.0258], ["O", 0.7428, 0.8911, 0.2578], ["O", 0.2256, 0.6529, 0.5285], ["O", 0.561, 0.4535, 0.504], ["O", 0.6497, 0.4797, 0.2799], ["Zn", 0.8172, 0.5099, 0.2443], ["Al", 0.6128, 0.7653, 0.0105], ["Al", 0.1781, 0.4723, 0.3164], ["O", 0.2122, 0.8271, 0.9374], ["Al", 0.03, 0.6916, 0.1849], ["O", 0.2488, 0.0349, 0.8459], ["Al", 0.7566, 0.5476, 0.7786], ["Al", 0.2372, 0.9671, 0.3985], ["Al", 0.8418, 0.2425, 0.1927], ["O", 0.4407, 0.9468, 0.7629], ["O", 0.1372, 0.8759, 0.4622], ["O", 0.2195, 0.4267, 0.1779], ["Zn", 0.3685, 0.7878, 0.2175], ["Al", 0.5969, 0.9094, 0.222], ["O", 0.891, 0.5623, 0.7], ["O", 0.2721, 0.4749, 0.9585], ["Al", 0.6295, 0.1751, 0.2778], ["O", 0.3881, 0.2226, 0.2778], ["O", 0.339, 0.0132, 0.0612], ["Zn", 0.7267, 0.1455, 0.9695], ["Zn", 0.4109, 0.3032, 0.4185], ["O", 0.8896, 0.3658, 0.2653], ["Al", 0.806, 0.9178, 0.6245], ["Zn", 0.2662, 0.6016, 0.7366], ["O", 0.0328, 0.8349, 0.1218], ["O", 0.7588, 0.4687, 0.0683], ["Zn", 0.9971, 0.4338, 0.7329], ["Al", 0.389, 0.9165, 0.6209], ["O", 0.14, 0.0922, 0.0574], ["O", 0.6101, 0.5783, 0.7272], ["Al", 0.526, 0.7609, 0.4376], ["Zn", 0.4239, 0.3697, 0.9345], ["Zn", 0.3516, 0.3244, 0.1545], ["O", 0.1734, 0.1088, 0.4009], ["O", 0.975, 0.2138, 0.4527], ["O", 0.4803, 0.8191, 0.5621], ["O", 0.8289, 0.9487, 0.8892], ["O", 0.9738, 0.9854, 0.3388], ["O", 0.6604, 0.6848, 0.4252]]}, "structure_after_r2scan": {"lattice_angstrom": [[11.246, -0.05, 0.015], [-0.05, 11.802, -0.127], [0.015, -0.127, 11.702]], "sites_fractional": [["O", 0.9619, 0.7882, 0.9182], ["Zn", 0.1782, 0.9302, 0.0732], ["O", 0.7673, 0.1315, 0.2798], ["Al", 0.8687, 0.0627, 0.8047], ["O", 0.0145, 0.4107, 0.904], ["O", 0.3322, 0.0159, 0.5216], ["O", 0.5177, 0.6552, 0.9475], ["O", 0.3309, 0.2597, 0.5518], ["Al", 0.9726, 0.1708, 0.6012], ["Al", 0.6688, 0.3432, 0.5008], ["O", 0.1739, 0.4403, 0.7386], ["O", 0.7707, 0.7987, 0.0285], ["O", 0.891, 0.0115, 0.0973], ["O", 0.642, 0.6597, 0.124], ["Zn", 0.4961, 0.0103, 0.0302], ["O", 0.4577, 0.6253, 0.4051], ["Al", 0.2703, 0.1308, 0.9733], ["O", 0.7657, 0.172, 0.8148], ["Al", 0.1714, 0.779, 0.5712], ["Al", 0.8028, 0.7961, 0.8644], ["Al", 0.5324, 0.454, 0.668], ["Al", 0.2438, 0.1419, 0.5414], ["Zn", 0.3703, 0.0758, 0.2143], ["Al", 0.9876, 0.1283, 0.0504], ["Al", 0.6352, 0.4144, 0.1447], ["Al", 0.0371, 0.1299, 0.3405], ["O", 0.8936, 0.6308, 0.1568], ["Al", 0.9656, 0.6877, 0.6987], ["Zn", 0.8666, 0.3829, 0.9702], ["Al", 0.3475, 0.561, 0.4892], ["O", 0.5297, 0.8608, 0.0938], ["O", 0.1987, 0.2443, 0.872], ["O", 0.3397, 0.6489, 0.1444], ["O", 0.9644, 0.745, 0.3348], ["Al", 0.2967, 0.8786, 0.818], ["O", 0.6254, 0.8091, 0.8492], ["O", 0.058, 0.4537, 0.4113], ["O", 0.5929, 0.248, 0.4112], ["O", 0.5531, 0.0505, 0.2142], ["Al", 0.5194, 0.688, 0.8062], ["Zn", 0.3116, 0.3631, 0.677], ["O", 0.1019, 0.6724, 0.7788], ["O", 0.386, 0.5193, 0.6275], ["O", 0.9135, 0.2864, 0.6758], ["Al", 0.5963, 0.9532, 0.799], ["Al", 0.9347, 0.361, 0.4133], ["Al", 0.101, 0.725, 0.9248], ["Al", 0.7789, 0.6282, 0.0539], ["O", 0.6481, 0.3312, 0.6497], ["Zn", 0.486, 0.5893, 0.0923], ["O", 0.5997, 0.0494, 0.9188], ["O", 0.1326, 0.6117, 0.2718], ["O", 0.9081, 0.0419, 0.6554], ["O", 0.9976, 0.1104, 0.8766], ["O", 0.7811, 0.6391, 0.8987], ["O", 0.4522, 0.3794, 0.7758], ["O", 0.4944, 0.4257, 0.0858], ["O", 0.1251, 0.1452, 0.6456], ["Zn", 0.0561, 0.6249, 0.4308], ["Al", 0.1651, 0.3908, 0.8842], ["O", 0.859, 0.2261, 0.042], ["Al", 0.2308, 0.5521, 0.088], ["Al", 0.9864, 0.8675, 0.4217], ["Zn", 0.7905, 0.7681, 0.3571], ["O", 0.7651, 0.4079, 0.8344], ["O", 0.2449, 0.8675, 0.6693], ["O", 0.023, 0.7286, 0.5662], ["O", 0.1103, 0.638, 0.0476], ["Al", 0.8458, 0.0075, 0.2451], ["O", 0.3784, 0.233, 0.014], ["O", 0.6812, 0.9654, 0.6785], ["O", 0.5043, 0.8355, 0.3165], ["O", 0.3709, 0.7246, 0.7809], ["O", 0.808, 0.3979, 0.482], ["O", 0.9876, 0.1778, 0.2098], ["Al", 0.5975, 0.5538, 0.3981], ["O", 0.848, 0.8766, 0.4888], ["O", 0.6688, 0.2717, 0.1648], ["O", 0.2887, 0.9317, 0.2632], ["Al", 0.7662, 0.2943, 0.7377], ["Al", 0.1332, 0.1267, 0.8007], ["O", 0.3065, 0.4462, 0.3985], ["O", 0.8499, 0.7905, 0.7152], ["Al", 0.9101, 0.8757, 0.0334], ["O", 0.7461, 0.8937, 0.2579], ["O", 0.2315, 0.6556, 0.5142], ["O", 0.5671, 0.4587, 0.5078], ["O", 0.6541, 0.4824, 0.2802], ["Zn", 0.8293, 0.5079, 0.2385], ["Al", 0.6104, 0.7621, 0.0124], ["Al", 0.1811, 0.4745, 0.313], ["O", 0.214, 0.8292, 0.9362], ["Al", 0.0341, 0.6964, 0.1854], ["O", 0.2445, 0.0341, 0.8442], ["Al", 0.7562, 0.5456, 0.7847], ["Al", 0.2446, 0.9686, 0.3993], ["Al", 0.834, 0.2422, 0.1971], ["O", 0.4408, 0.9425, 0.7635], ["O", 0.1399, 0.8778, 0.4592], ["O", 0.2222, 0.426, 0.176], ["Zn", 0.3724, 0.7912, 0.2103], ["Al", 0.596, 0.9076, 0.2246], ["O", 0.8887, 0.5577, 0.7008], ["O", 0.2704, 0.4741, 0.9592], ["Al", 0.6047, 0.1827, 0.2742], ["O", 0.4218, 0.2248, 0.2663], ["O", 0.3358, 0.0182, 0.0592], ["Zn", 0.7201, 0.1472, 0.9724], ["Zn", 0.4149, 0.306, 0.4147], ["O", 0.8879, 0.3637, 0.2687], ["Al", 0.812, 0.9112, 0.6278], ["Zn", 0.263, 0.5983, 0.7403], ["O", 0.0352, 0.8389, 0.1278], ["O", 0.7605, 0.4701, 0.0703], ["Zn", 0.9923, 0.4307, 0.7353], ["Al", 0.3915, 0.9167, 0.6213], ["O", 0.1376, 0.0967, 0.0548], ["O", 0.6089, 0.5775, 0.732], ["Al", 0.5285, 0.7574, 0.4363], ["Zn", 0.4235, 0.3694, 0.932], ["Zn", 0.3574, 0.3259, 0.1512], ["O", 0.1804, 0.1085, 0.4001], ["O", 0.9784, 0.2165, 0.4549], ["O", 0.4771, 0.8186, 0.5568], ["O", 0.8237, 0.9487, 0.8836], ["O", 0.972, 0.9932, 0.3375], ["O", 0.669, 0.6855, 0.4272]]}, "run_times": ["r²SCAN and HSE06 on the channel's crystal in our DFT code (8 atoms): 8 s on 16 vCPUs (Intel Xeon).", "melt and quench of the insulator on the channel with PET-MAD, 10 runs (300 atoms): 1,037 to 1,788 s each on 16 vCPUs (AMD EPYC, Intel Xeon).", "r²SCAN relaxation of the stack in our DFT code, 10 runs (396 atoms): 313 to 825 s each on 16 vCPUs (Intel Xeon).", "melt, quench and vibrations of the glass with PET-MAD, on its energy's gradient, 6 runs (127 atoms): 3,914 to 4,303 s each on 4 vCPUs (AMD EPYC).", "r²SCAN relaxation of the glass in our DFT code, 6 runs (127 atoms): 109 to 263 s each on 16 vCPUs (AMD EPYC, Intel Xeon).", "levels of the glass in our DFT code, once with HSE06 and twice with dielectric-dependent PBE0, 6 runs (127 atoms): 219 to 488 s each on 16 vCPUs (AMD EPYC, Intel Xeon)."]}